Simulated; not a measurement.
{"formula": "KTl2CrCl6", "space_group": "P2_1/c", "property": "a calculation that gave no result", "of": {"calculation": "magnetocrystalline anisotropy", "settings": {"functional": "r2SCAN", "self-consistent": false}}, "method": {"name": "magnetocrystalline anisotropy, for the crystal as relaxed in r²SCAN+U+rVV10 (U = 1 eV on Cr)", "program": "dft"}, "notes": ["The remaining notes are on the crystal's structure and ground state.", "In our tests on five chlorides and bromides, the gap in r²SCAN with a U was up to 1.5 eV too narrow.", "r²SCAN+U+rVV10 can choose the wrong magnetic order, or give one to a crystal that really has none."], "caution": "The crystal's structure or ground state is in some doubt; see the notes after the results.", "structure": {"cell": {"a": 6.846, "b": 7.754, "c": 12.205, "beta": 122.21}, "sites": [["K", "2a", 0, 0, 0], ["Tl", "4e", 0.2151, 0.0758, 0.7486], ["Cr", "2d", 0.5, 0, 0.5], ["Cl", "4e", 0.1776, 0.1565, 0.4685], ["Cl", "4e", 0.2933, 0.738, 0.4511], ["Cl", "4e", 0.37, 0.0329, 0.2792]], "relaxed_in": "r²SCAN+U+rVV10 (U = 1 eV on Cr)", "starting_structure": "a calculated one from the Alexandria database"}, "ground_state": {"method": "r²SCAN+U+rVV10", "program": "dft", "energy_above_hull_meV_per_atom": 23, "magnetic_order": "ferromagnetic", "kind_of_order_is_decided_in_this_method": false}, "notes_on_the_results": {"notes": ["The anisotropy is not settled, since second variation comes out unstable, and self-consistent runs alone aren't made for an order of so low a symmetry. The finest k-mesh has 24 points, with a smearing of 0.05 eV. An unstable response may be the method's fault, or the calculated collinear order may be no minimum.", "The remaining notes are on the crystal's structure and ground state.", "The magnetic order is undecided, since the lowest states are too close to rank with confidence.", "The gap depends on the order: in r²SCAN+U+rVV10 and on the same k-points, another state, with opposed spins and no net moment, has a gap that is 0.11 eV wider."]}, "run_times": {"this_calculation": ["r²SCAN single point with force-theorem magnetic anisotropy, stopped by an error, 3 runs (20 atoms, 24 k-points, spin-polarised): 1.8 to 2.1 min each on 16 vCPUs, summing to 5.9 min.", "r²SCAN single point (20 atoms, 24 k-points, spin-polarised): 37 s on 16 vCPUs (Intel Xeon).", "pymatgen, Ewald sums of magnetic dipoles: 1 s on 4 vCPUs (AMD EPYC).", "Together these used 1.7 vCPU-hours."]}}